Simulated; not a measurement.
{"formula": "WPt6Au", "space_group": "P4/mmm", "property": "plasma frequency and Fermi velocity", "method": {"name": "r²SCAN", "program": "The DFT code and BoltzTraP2 26.3.1", "known_error": "In our tests on 28 metals, its plasma frequencies missed the measured ones by 13% in the median and were mostly too high, most of all in the magnets Fe and FeSn, at 1.7 and 2.6 times the measured."}, "notes": ["BoltzTraP2 interpolated the bands from 400 irreducible k-points. The sums over the Fermi surface are at 300 K, without spin–orbit coupling. The plasma frequency is Drude's, unscreened. All electrons are taken to have one mean free path λ, which isn't calculated. Correlations that make electrons heavier are left out."], "structure": {"cell": {"a": 3.977, "c": 7.857}, "sites": [["W", "1a", 0, 0, 0], ["Pt", "1c", 0.5, 0.5, 0], ["Pt", "1d", 0.5, 0.5, 0.5], ["Pt", "4i", 0, 0.5, 0.2367], ["Au", "1b", 0, 0, 0.5]], "relaxed_in": "r²SCAN", "starting_structure": "a calculated one from the Alexandria database"}, "values": {"plasma_frequency_eV": 3.77, "rms_fermi_velocity_1e5_m_per_s": 3.67, "resistivity_times_mean_free_path_1e-16_ohm_m2": 14.5, "lowest_plasma_frequency_eV": 2.61, "highest_plasma_frequency_eV": 4.23, "resistivity_times_mean_free_path_along_best_axis_1e-16_ohm_m2": 12.1, "resistivity_times_mean_free_path_along_worst_axis_1e-16_ohm_m2": 24.5}, "ground_state": {"method": "r²SCAN", "program": "dft", "energy_above_hull_meV_per_atom": 28, "magnetic_order": "none"}, "notes_on_the_results": {"notes": ["The plasma frequency is 4.23 eV in the ab plane and 2.61 along c, with a root mean square of 3.77. On their own k-mesh, these sums have 0.63 states per eV and atom at the Fermi level.", "The resistivity times λ is 12.1 × 10⁻¹⁶ Ω m² in the ab plane and 24.5 along c, with a harmonic mean of 14.5."]}, "run_times": {"this_property": ["r²SCAN single point with band energies, 2 runs (8 atoms, 384 k-points): 19 s (bands at 72 k-points) and 27 s (bands at 165 k-points) on 4 vCPUs (AMD EPYC).", "r²SCAN single point with band energies, 3 runs (8 atoms, 384 k-points): from 11 s (bands at 400 k-points) to 14 s (bands at 320 k-points) on 16 vCPUs (AMD EPYC), summing to 38 s.", "BoltzTraP2, band interpolation and Boltzmann transport, 3 runs (8 atoms, 9 bands): from 4 s (72 irreducible k-points) to 8 s (400 irreducible k-points) on 4 vCPUs (AMD EPYC), summing to 17 s.", "Together these used 14 vCPU-minutes."]}}